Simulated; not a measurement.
{"formula": "Sc6ON5", "space_group": "C2/m", "property": "orbital make-up of the electronic states", "method": {"name": "r²SCAN, with Löwdin's projections of the states", "program": "our DFT code", "known_error": "In our tests on 61 crystals, our DFT code and VASP agreed within 0.05 eV on a centre and 1 point on a share nine times in ten, but another choice of orbitals often changes a share by 10 to 60% of itself, and typically moves a centre by 0.1 eV, or by 0.3 for an early metal's d and 0.7 for a metal's p."}, "notes": ["Our DFT code projects the states on free atoms' orbitals, made orthogonal by Löwdin's method, and our own script averages over energy, so counts and shares are approximate.", "A shell's centre is the mean energy of the middle 80% of its filled states, over all its element's atoms, and its marks are the means around their 10% and 90% points. Its count includes its share of the bonds, so a formally empty shell has one too.", "What a shell has below the lowest energy that is counted, as in the 2s bands of N, O and F, is left out, so its count can be short.", "Energies are from the Fermi level, and states are counted down to −12 eV. A shell may have gaps between its marks, so its centre is a mean and needn't be a level. Weight in a distant band can pull a mark far out, and the centre too.", "Densities of states are of both spins, and are converged to about 5%, except beside narrow peaks and in dips. Those at the Fermi level are averaged over about 0.1 eV, so beside a steep edge they take in its tail.", "The rest of the states lies in shells that aren't named, such as most elements' outer s, or in no orbital, as between the atoms. Most metals' empty p shells aren't projected on, so their neighbours' counts and shares take in part of that weight.", "The d shell of Sc is wide enough to take in part of the neighbours' states, so its weight in the filled states and at the Fermi level can be too high."], "structure": {"cell": {"a": 5.494, "b": 9.514, "c": 5.493, "beta": 109.49}, "sites": [["Sc", "4i", 0.2544, 0, 0.7452], ["Sc", "8j", 0.2463, 0.3304, 0.7477], ["O", "2a", 0, 0, 0], ["N", "2d", 0, 0.5, 0.5], ["N", "4g", 0, 0.3331, 0], ["N", "4h", 0, 0.1663, 0.5]], "relaxed_in": "r²SCAN", "starting_structure": "a calculated one from the Alexandria database"}, "values": {"filled_shells": {"Sc 3d": {"electrons_per_atom": 1.4, "centre_eV": -4.09, "lower_mark_eV": -6.0, "upper_mark_eV": -1.6}, "O 2p": {"electrons_per_atom": 5.0, "centre_eV": -6.18, "lower_mark_eV": -6.7, "upper_mark_eV": -4.5}, "N 2p": {"electrons_per_atom": 4.3, "centre_eV": -4.03, "lower_mark_eV": -5.4, "upper_mark_eV": -2.9}}, "states_at_the_fermi_level_per_eV_per_atom": 0.13, "mean_states_per_eV_per_atom_in_ranges_from_the_fermi_level": {"−1.5 to 0 eV": 0.056, "−0.3 to 0 eV": 0.12, "0 to 0.3 eV": 0.15, "0 to 1.5 eV": 0.25}, "shares_at_the_fermi_level_percent": {"Sc 3d": 86, "N 2p": 10, "O 2p": 2, "the rest": 2}, "states_at_the_fermi_level_per_eV_per_atom_of_its_element": {"Sc 3d": 0.23, "O 2p": 0.026, "N 2p": 0.033}}, "ground_state": {"method": "r²SCAN", "program": "our DFT code", "energy_above_hull_meV_per_atom": 0, "magnetic_order": "none"}, "notes_on_the_results": {"notes": ["Within 1.5 eV of the Fermi level the density of states, per eV and atom and averaged over about 0.1 eV, is highest (0.37) at the upper end of that range. Unaveraged, it is under 0.002, as in a gap or a very light band, from about −1.93 to −1.18 eV.", "The remaining notes are on the crystal's structure and ground state.", "The ground state's Fermi level lies about 1.2 eV above a gap of about 0.7 eV, with 1 electron between them for every 12 atoms."]}, "run_times": {"this_property": ["Our DFT code, r²SCAN single point with density of states (12 atoms, 448 k-points, 2,925-point k-mesh for the density of states): 33 s on 16 vCPUs (AMD EPYC)."]}}